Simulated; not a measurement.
{"formula": "Bi3InTe6", "space_group": "R3m", "property": "Pockels effect", "method": {"name": "r²SCAN perturbation theory for χ⁽²⁾, the Raman tensors and the Born charges, and r²SCAN+rVV10 finite displacements for the vibrations at Γ, in a clamped cell at 0 K and at low optical frequency", "program": "The DFT code, with our own scripts for combining those by Veithen, Gonze and Ghosez's formula", "known_error": "The error of these figures isn't known, since our tests against measurement counted no such run."}, "notes": ["Where a cation has a lone pair, as Pb, Bi and Sn can, r²SCAN can greatly overstate the polar distortion, as it did in PbTiO₃ and Sn₂P₂S₆.", "The remaining notes are on the crystal's structure and ground state.", "Without spin–orbit coupling, the gap in r²SCAN+rVV10 of a compound of Pb, Bi or Po can be far wider than the real one, as it is in PbTe and Bi₂Te₃.", "With spin–orbit coupling a gap in r²SCAN+rVV10 is usually too narrow, so it needn't be nearer the real one than the gap without."], "caution": "Some of these results are doubtful; see the notes after them.", "values": {"largest_r_pm_per_V": null, "largest_n3r_pm_per_V": null, "largest_n3r_over_the_permittivity_along_the_field_pm_per_V": null}, "structure": {"cell": {"a": 4.355, "c": 62.169}, "sites": [["Bi", "3a", 0, 0, 0], ["Bi", "3a", 0, 0, 0.1032], ["Bi", "3a", 0, 0, 0.5028], ["In", "3a", 0, 0, 0.6027], ["Te", "3a", 0, 0, 0.1972], ["Te", "3a", 0, 0, 0.3001], ["Te", "3a", 0, 0, 0.4086], ["Te", "3a", 0, 0, 0.6944], ["Te", "3a", 0, 0, 0.8028], ["Te", "3a", 0, 0, 0.9127]], "relaxed_in": "r²SCAN+rVV10", "starting_structure": "a calculated one, made by putting other elements into a structure from the Materials Project or the Crystallography Open Database and relaxing it with the learned potential PET-OMat"}, "ground_state": {"method": "r²SCAN+rVV10", "program": "dft", "energy_above_hull_meV_per_atom": 11, "magnetic_order": "none"}, "notes_on_the_results": {"notes": ["This run failed a check, so its figures are only in these notes, as calculated, and aren't given as values. In r²SCAN+rVV10 the gap is only 0.27 eV, under our limit of 0.3 eV, below which a response of third order may be far off.", "The electrons' response keeps r²SCAN's own gap, which is about 0.6 eV on its k-mesh, though a mesh can miss the band edges. The cell is clamped, as above its acoustic resonances, so the part that a piezoelectric strain adds is left out.", "r in pm/V, with its electrons' and its ions' parts in brackets, and x along a and z along c: r₂₂ = −1.28 (+0.67, −1.95), r₃₃ = −1.18 (+0.11, −1.29), r₁₃ = −0.74 (−0.96, +0.22), r₅₁ = −0.43 (−1.28, +0.86), and symmetry gives the rest.", "The largest coefficient for any polarisation of the light and direction of the field is 1.61 pm/V, for light polarised at θ = 70° from z and φ = −30° from x, and a field at θ = 61° from z and φ = −30° from x. The clamped permittivity along that field is 83.1.", "Of that coefficient, taken as positive, the electrons give +0.60 pm/V and the ions +1.00. The ions' largest parts come from the vibrations at 55 cm⁻¹ (+1.14 pm/V, with its kinetic energy 58% on Te and 42% on Bi), 111 cm⁻¹ (−0.39 pm/V, with 92% on Te) and 74 cm⁻¹ (−0.37 pm/V, with 64% on Te and 36% on Bi).", "The electrons' refractive index n at low frequency is 4.936 for light polarised across c and 4.281 along it. A field E changes the refractive index n by −n³rE/2.", "The product n³r reaches 187 pm/V, for about the same light and field as r.", "The ratio of n³r to the clamped permittivity along the field reaches 4.51 pm/V, for light polarised at θ = 76° from z and φ = −30° from x, and a field at θ = 12° from z and φ = −30° from x. There n is 4.891, the clamped permittivity is 26.9, and r is 1.04 pm/V, of which the electrons give +0.87 pm/V and the ions +0.16. The ions' largest parts come from the vibrations at 111 cm⁻¹ (−0.80 pm/V, with its kinetic energy 92% on Te) and 64 cm⁻¹ (+0.27 pm/V, with 54% on Te, 31% on Bi and 14% on In).", "Spin–orbit coupling, which this response leaves out, closes the crystal's calculated gap, and if it closes the real one these values don't hold."]}, "run_times": {"this_property": ["r²SCAN DFPT Raman tensors and χ⁽²⁾ with their ground state (10 atoms, 49 k-points, 392-point k-mesh for the density and further k-points of its own for the field's response): 40 min on 16 vCPUs (AMD EPYC).", "r²SCAN+rVV10 finite-difference Γ-point phonons with their ground state, 2 runs (10 atoms): 2.5 min (169 k-points) and 5.3 min (484 k-points) on 16 vCPUs (AMD EPYC).", "r²SCAN DFPT permittivity and Born charges with their ground state (10 atoms, 169 k-points, 484-point k-mesh for the density and further k-points of its own for the field's response): 4.2 min on 16 vCPUs (AMD EPYC).", "Together these used 14 vCPU-hours."]}}